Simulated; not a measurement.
{"step": "Co(acac)3* → Co(acac)2* + acac*", "covered_by": "Cl*, 8 in the cell, or 5.1 a nm²", "abbreviations": {"acac": "acetylacetonate, C5H7O2"}, "face": "CoSi(100)", "about": "Part of a network of reactions for the thermal atomic layer deposition of CoSi on itself. The slab was cut from the crystal at rev-vdW-DF2's lattice (a = 4.419 Å), and is 7.5 Å thick, with its lowest 50% of atoms held and Co and Si outermost. In rev-vdW-DF2 it had the lowest surface energy, by only 1 to 3%, of 29 endings of 6 low-index faces that aren't polar, each in its smallest cell, at chemical potentials midway between those of the film's equilibria with its two neighbouring solids. In rev-vdW-DF2's tests of this slab with Cl, CO and an adatom, a finer k-mesh than the energies' moved an energy of adsorption by up to 0.008 eV (0.5%), a wider cell (where the site was the same) by 0.005 eV (0.3%), and more held layers by 0.01 eV (0.7%), where the percentages are of those energies' mean size. The clean slab has no moment in rev-vdW-DF2, but r²SCAN+rVV10 has a magnetic state that is 20 meV an atom lower, which isn't used.", "method": "Plane-wave PAW DFT in our DFT code. rev-vdW-DF2 made the structures and vibrations, from starts that learned potentials proposed, and r²SCAN+rVV10, optB88-vdW and RPBE are single points on those structures. optB88-vdW is close kin to rev-vdW-DF2, so their agreement shows little. RPBE has no dispersion, so it binds large fragments too weakly, to the slab and to each other. A star marks what is adsorbed. Energies are electronic, with no zero-point energy unless they say so. PET-MAD ran with D3 dispersion. The slab is Co64Si64, with its lowest 64 atoms held, in a cell of 1.56 nm² by 30 Å, with a dipole correction. Its k-mesh is 2×2 shifted for structures and 2×2 shifted for energies, which are extrapolated from a Gaussian smearing of 0.2 eV. Each energy had a search for lower electronic states. rev-vdW-DF2's also tested for a magnet, and the other methods have spin only where it found one. In a bond or a structure the slab's atoms are marked (s) and the layer's (l), and z is from the slab's highest atom under the layer alone. Atoms count as bonded within 1.22 times the sum of their covalent radii plus 0.1 Å, and hollows of different stacking aren't told apart. Wavenumbers are with the slab held still, so by the reduced mass the stretch of a bond to one of its atoms is too low, by up to about half where that atom is much the lighter. The layer is held still too, so the stretch of a heavy atom's bond to one of its light atoms can be several times too low. The layer's copies are spectators, and whatever the equation names is added to them. Every structure has that same count, which stay whole on the slab but are arranged anew, and its energy is taken against the layer alone, as its own search arranged it, which needn't be the lowest way. What is added can squeeze the spectators into the rest of a small cell, which can cost more than on a wide face at this coverage. Only a metal atom that is added, bare or in a complex, may bond to spectators, and not if one of its ligands is their like. Any other bond to one counts as another species, and so as another step. Whether such a layer would form, or last at a process's temperature, isn't tested here. Each reactant and product is at its lowest found, in a cell of its own with the whole layer. But Co(acac)3* was sought by landing the free molecule, so a lower form may lie behind a barrier. A path may pass through such a form, and the values still count from the given one.", "the_layer_alone_in_rev-vdW-DF2": {"copies_by_their_bonds": {"Cl to 1 Co and 1 Si": 8}}, "search": "The learned potential PET-MAD began 32 scans, and refined the lowest. DFT tried 1 of its lowest paths, and a lower one may exist. Moves between sites, of the spectators too, are taken to be faster than the step.", "known_errors": ["Against 15 barriers of small molecules on Ru, Rh, Ir and NiAl, derived from measurements (three are those of functionals that match molecular beams, one of them RPBE), the mean absolute error was 0.41 eV (46% of the mean size) in rev-vdW-DF2, 0.50 (55%) in r²SCAN+rVV10, 0.35 (39%) in optB88-vdW and 0.16 (18%) in RPBE. On average rev-vdW-DF2 put the 7 from the gas 0.56 eV (77%) too low, the 5 splittings on the surface 0.29 eV (31%) too low and the 3 recombinations 0.28 eV (22%) too high. In rev-vdW-DF2, 29 differences between them of over 0.2 eV (0.87 on average) were 58% off, and 86% had the right sign. So rev-vdW-DF2 missed our pass mark (0.2 eV and 25%, with differences under 50% off and 85% right in sign). RPBE met it. Trends between faces are barely tested. No measured case had a halogen, a precursor or a large ligand, or was on Mo or a silicide.", "In all 26 whole reactions that were checked against tabulated enthalpies (of metal halides, carbonyls and RuO₄), all four methods put the way from the gaseous precursor to the film too far uphill, by a mean 1.6 to 1.9 eV a molecule (47% to 57% of the mean size). Their spread doesn't show this error, and how it's shared among the steps is unknown.", "That check is of clean faces. Among spectators only two values were checked, water's binding among O on Ru and CO's barrier to burning among O on Rh (with 0.44 of a layer, against the measured 0.5), and the mean absolute error was 0.18 eV (20% of the mean size) in rev-vdW-DF2, 0.33 (37%) in r²SCAN+rVV10, 0.18 (21%) in optB88-vdW and 0.27 (30%) in RPBE. These are too few for a pass.", "A lower arrangement may exist. A fragment that is no step's reactant has seldom had such a start.", "Of 161 random states and tops on covered faces, a search twice as long from another seed found one lower by over 0.1 eV for 29 (18%), by 1.12 eV at most, and only a higher one for 25. It found one for 1 of the 2 that had none.", "In 14 random cases with no spin in the narrower cells, VASP's r²SCAN+rVV10 gave the saddles' heights over their two ends within 0.008 eV of this program's on average (1.0% of their mean size), and 0.04 eV at worst."], "outcome": "On the lowest proposed path DFT couldn't converge this step's saddle, so the barrier is only an estimate, which may be too high or too low. The top is no stationary point: DFT relaxed it with its reacting coordinates held where PET-MAD's path was highest, and with springs on any other bond within the adsorbate that was about to part. ", "in_rev-vdW-DF2": {"apart": {"Co(acac)3*": "it lies clear of the slab"}, "at_the_top": {"bonds_to_the_slab_Å": {"C8–Co(s)": [2.12], "C10–Co(s)": [2.05], "O15–Si(s)": [1.78], "C22–Si(s)": [2.02], "O29–Co(s)": [1.95]}, "own_bonds_Å": {"C2–C6": 1.49, "Co1–O7": 1.88, "C6–O7": 1.27, "C6–C8": 1.45, "C8–C10": 1.43, "C10–C11": 1.5, "Co1–O15": 1.91, "C10–O15": 1.44, "C16–C20": 1.5, "C20–O21": 1.24, "C20–C22": 1.51, "C22–C24": 1.49, "C24–C25": 1.49, "C24–O29": 1.25, "C30–C34": 1.5, "Co1–O35": 1.84, "C34–O35": 1.29, "C34–C36": 1.4, "C36–C38": 1.4, "C38–C39": 1.5, "Co1–O43": 1.84, "C38–O43": 1.29}, "bader_charge_e": -0.99, "bader_charges_e": {"Co1": 1.2, "C2": 0.0, "C6": 0.78, "O7": -1.07, "C8": -0.15, "C10": 0.28, "C11": 0.03, "O15": -1.24, "C16": -0.01, "C20": 0.92, "O21": -1.14, "C22": -0.52, "C24": 0.84, "C25": 0.01, "O29": -1.11, "C30": 0.02, "C34": 0.73, "O35": -1.07, "C36": -0.05, "C38": 0.72, "C39": 0.02, "O43": -1.08}, "work_function_eV": {"the_layer_alone": 5.61, "with_it": 4.22}, "moment_of_the_cell_μB": 1.01, "wavenumbers_cm-1": "41i 40 58 64 80 82 85 88 97 101 112 113 120 122 124 140 140 159 170 175 185 190 197 216 225 240 246 254 261 270 274 282 299 331 357 359 384 420 427 463 472 475 486 530 550 574 593 606 634 648 655 669 680 689 773 791 796 831 855 900 933 941 944 954 968 978 984 999 1005 1007 1012 1013 1016 1018 1076 1098 1122 1172 1189 1192 1232 1251 1274 1320 1327 1330 1346 1350 1361 1372 1376 1390 1395 1396 1399 1405 1407 1409 1412 1421 1425 1427 1437 1478 1508 1515 1522 1603 2938 2938 2942 2946 2948 2949 2997 3006 3006 3007 3010 3024 3025 3040 3049 3052 3056 3058 3068 3091 3113", "to_the_nearest_spectators_Å": ["H5–Cl(l) 2.33", "H13–Cl(l) 2.49", "H23–Cl(l) 2.50"]}}, "notes": ["On the clean face's lowest proposed path DFT found no saddle, as it only rises towards the products, so there is no top to compare.", "Co(acac)3* is bound differently on the clean face (C to 1 Co (×2); O to 1 Si; O to 1 Co), so the two faces' values are of unlike states.", "In RPBE the reactant lies above the free molecule at this structure, so barriers and rates from that state mean little there."], "doubts": ["Some of these results are doubtful; see the notes after them."], "notes_on_the_results": {"doubts": ["The top has a moment, but r²SCAN+rVV10 would make the whole slab a magnet. So that method ran without spin, and its energy includes rev-vdW-DF2's change with spin, of -0.30 eV."]}, "run_times": ["a search for a fragment's layers with the learned potential PET-MAD (152 atoms): 6,152 s on 16 vCPUs (AMD EPYC).", "anneals by molecular dynamics, and relaxations with a learned potential, and not DFT (136 atoms): 141 s on one shared H100.", "relaxations with a learned potential, and not DFT (136 atoms): 2 s on one shared H100.", "rev-vdW-DF2 relaxation of a slab in our DFT code, 4 runs (136 atoms): 113 to 160 s each on 16 vCPUs (AMD EPYC, Intel Xeon).", "rev-vdW-DF2 single point on a slab in our DFT code, with a search for lower electronic states, 5 runs (136 to 179 atoms): 106 to 4,014 s each on 16 vCPUs (AMD EPYC, Intel Xeon).", "a search for a fragment's poses with the learned potential PET-MAD (171 atoms): 3,131 s on 16 vCPUs (AMD EPYC).", "a search for a step's saddles with the learned potential PET-MAD, 2 runs (171 to 179 atoms): 4,567 to 11,381 s each on 16 vCPUs (AMD EPYC, Intel Xeon).", "a search for a fragment's poses among spectators with the learned potential PET-MAD (179 atoms): 1,105 s on 16 vCPUs (AMD EPYC).", "rev-vdW-DF2 search for a saddle and its ends in our DFT code, with the learned potential PET-MAD choosing the steps (179 atoms): 33,471 s on 16 vCPUs (Intel Xeon).", "r²SCAN+rVV10 single point on a slab in our DFT code, with a search for lower electronic states, 2 runs (136 to 179 atoms): 252 to 554 s each on 16 vCPUs (AMD EPYC, Intel Xeon).", "optB88-vdW single point on a slab in our DFT code, with a search for lower electronic states, 2 runs (136 to 179 atoms): 62 to 2,447 s each on 16 vCPUs (AMD EPYC, Intel Xeon).", "RPBE single point on a slab in our DFT code, with a search for lower electronic states, 2 runs (136 to 179 atoms): 46 to 5,068 s each on 16 vCPUs (AMD EPYC, Intel Xeon).", "rev-vdW-DF2 force constants of an adsorbate by finite differences in our DFT code, 8 runs (179 atoms): 2,303 to 7,398 s each on 16 vCPUs (Intel Xeon)."]}